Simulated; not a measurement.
{"formula": "K2NiP2O6", "space_group": "R-3m", "property": "Bader charges", "method": {"name": "r²SCAN+U (U = 2.4 eV on Ni), with Bader's analysis of the density", "program": "our DFT code", "known_error": "In our tests on over 100 crystals, our DFT code's and VASP's mean charges of an element differed by 0.01 e in the median, and by about 0.3 e at most, in perchlorates, where our DFT code's match a calculation with all the electrons."}, "notes": ["A Bader charge is not an oxidation state: in a salt it's usually smaller, and in an alloy it also counts how the atoms share the space.", "Our own script averages the atoms' charges, and gives any maximum of the density on a bond between two like atoms of a non-metal or metalloid to those atoms.", "The remaining notes are on the crystal's structure and ground state.", "In our tests on oxides of divalent Mn or Ni, the gap in r²SCAN with a U was mostly too narrow, by up to 1.8 eV.", "r²SCAN+U can choose the wrong magnetic order, or give one to a crystal that really has none."], "caution": "The crystal's structure or ground state is in some doubt; see the notes after the results.", "structure": {"cell": {"a": 5.504, "c": 16.221}, "sites": [["K", "6c", 0, 0, 0.2249], ["Ni", "3a", 0, 0, 0], ["P", "6c", 0, 0, 0.4329], ["O", "18h", 0.155, 0.845, 0.5916]], "relaxed_in": "r²SCAN+U (U = 2.4 eV on Ni)", "starting_structure": "a calculated one from the Alexandria database"}, "values": {"mean_charges_e": {"K": 0.86, "Ni": 1.48, "P": 3.04, "O": -1.55}, "mean_basin_volumes_Å3": {"K": 17.3, "Ni": 9.0, "P": 5.2, "O": 14.7}}, "ground_state": {"method": "r²SCAN+U", "program": "our DFT code", "energy_above_hull_meV_per_atom": 86, "magnetic_order": "antiferromagnetic"}, "notes_on_the_results": {"notes": ["The remaining notes are on the crystal's structure and ground state.", "The lowest calculated mixture of competing phases rests on the fitted energy of Ni, with which that metal's compounds are usually off by 0.1 eV for each of its atoms, and seldom by over 0.3. Alloys and other metal-rich compounds of Ni are left out in r²SCAN+U, and one of them might lower the mixture."]}, "run_times": {"this_property": ["Our DFT code, r²SCAN+U single point with Bader charges (22 atoms, 200 k-points, spin-polarised): 13 s on 16 vCPUs (AMD EPYC)."]}}